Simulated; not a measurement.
{"formula": "AcPtH2", "space_group": "R-3m", "property": "orbital make-up of the electronic states", "method": {"name": "r²SCAN, with Löwdin's projections of the states", "program": "our DFT code", "known_error": "In our tests on 61 crystals, our DFT code and VASP agreed within 0.05 eV on a centre and 1 point on a share nine times in ten, but another choice of orbitals often changes a share by 10 to 60% of itself, and typically moves a centre by 0.1 eV, or by 0.3 for an early metal's d and 0.7 for a metal's p."}, "notes": ["Our DFT code projects the states on free atoms' orbitals, made orthogonal by Löwdin's method, and our own script averages over energy, so counts and shares are approximate.", "A shell's centre is the mean energy of the middle 80% of its filled states, over all its element's atoms, and its marks are the means around their 10% and 90% points. Its count includes its share of the bonds, so a formally empty shell has one too.", "Energies are from the Fermi level, and states are counted down to −12 eV, or −17 for Ac 6d. A shell may have gaps between its marks, so its centre is a mean and needn't be a level. Weight in a distant band can pull a mark far out, and the centre too.", "Densities of states are of both spins, and are converged to about 5%, except beside narrow peaks and in dips. Those at the Fermi level are averaged over about 0.1 eV, so beside a steep edge they take in its tail.", "The rest of the states lies in shells that aren't named, such as most elements' outer s, or in no orbital, as between the atoms. Most metals' empty p shells aren't projected on, so their neighbours' counts and shares take in part of that weight.", "The d shell of Ac is wide enough to take in part of the neighbours' states, so its weight in the filled states and at the Fermi level can be too high.", "The f shell of Ac is empty in the free atom, so its count is mixed in from other states, and its weight in the filled states and at the Fermi level depends much on the projection.", "These states are calculated without spin–orbit coupling, which would split Pt 5d."], "structure": {"cell": {"a": 4.565, "c": 11.451}, "sites": [["Ac", "3a", 0, 0, 0], ["Pt", "3b", 0, 0, 0.5], ["H", "6c", 0, 0, 0.3559]], "relaxed_in": "r²SCAN", "starting_structure": "a calculated one from the Alexandria database"}, "values": {"filled_shells": {"Ac 6d": {"electrons_per_atom": 1.9, "centre_eV": -3.68, "lower_mark_eV": -7.5, "upper_mark_eV": -0.4}, "Ac 5f": {"electrons_per_atom": 0.4, "centre_eV": -3.72, "lower_mark_eV": -6.8, "upper_mark_eV": -0.6}, "Pt 5d": {"electrons_per_atom": 8.9, "centre_eV": -3.88, "lower_mark_eV": -5.9, "upper_mark_eV": -3.3}, "H 1s": {"electrons_per_atom": 1.0, "centre_eV": -6.14, "lower_mark_eV": -8.6, "upper_mark_eV": -3.7}}, "states_at_the_fermi_level_per_eV_per_atom": 0.33, "mean_states_per_eV_per_atom_in_ranges_from_the_fermi_level": {"−1.5 to 0 eV": 0.17, "−0.3 to 0 eV": 0.24, "0 to 0.3 eV": 0.39, "0 to 1.5 eV": 0.46}, "shares_at_the_fermi_level_percent": {"Ac 6d": 61, "Pt 5d": 10, "Ac 5f": 7, "H 1s": 3, "the rest": 18}, "states_at_the_fermi_level_per_eV_per_atom_of_its_element": {"Ac 6d": 0.81, "Ac 5f": 0.089, "Pt 5d": 0.13, "H 1s": 0.023}}, "ground_state": {"method": "r²SCAN", "program": "our DFT code", "energy_above_hull_meV_per_atom": 0, "magnetic_order": "none"}, "notes_on_the_results": {"notes": ["Within 1.5 eV of the Fermi level the density of states, per eV and atom and averaged over about 0.1 eV, is highest (0.73) at +0.65 eV. It stays above half of that from +0.03 to +1.08 eV. Within 1.5 eV of the Fermi level it is lowest (0.033) at the lower end of that range."]}, "run_times": {"this_property": ["Our DFT code, r²SCAN single point with density of states (4 atoms, 10×10×10 k-mesh, 18×18×18 k-mesh for the density of states): 52 s on 4 vCPUs (Intel Xeon)."]}}